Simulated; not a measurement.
{"formula": "Hf3Pt12Au", "space_group": "P4/mmm", "property": "optical response and colour of a metal", "method": {"name": "r²SCAN", "program": "dft", "known_error": "In our tests on 21 metals, its reflectance near 633 nm missed the measured one by 4 percentage points in the median, but by 19 to 28 in copper, TiN and AuAl₂, and in an earlier test by 38 in VN."}, "notes": ["The spectrum is that of independent particles, without local fields or spin–orbit coupling. The free electrons' damping isn't calculated, but taken as 0.1 eV. The transitions between bands are smeared by 0.1 eV, and their lifetimes, which would smooth peaks and dips, are left out.", "A reflectance is a flat surface's at normal incidence, and the colour is that of its mirror reflection in daylight. They and ε are means over polarisations. The film is free-standing and has that mean ε, and the sunlight is AM1.5G. The sphere is far smaller than the wavelength, and a value for a range is a mean over photon energy.", "The lowest plasmon is taken as the first energy at which ε₁ rises through zero with an ε₂ under 2, or under 5 if that zero is sharp."], "values": {"unscreened_plasma_energy_of_free_electrons_eV": 3.77, "least_unscreened_plasma_energy_over_polarisations_eV": 2.75, "polarisation_of_plasmon_and_onset": "across c", "lowest_plasmon_eV": null, "interband_onset_eV": null, "reflectance_percent": {"450 nm": 57, "550 nm": 60, "633 nm": 59, "650 nm": 59}, "permittivity_at_633_nm": {"ε1": 8.7, "ε2": 35}, "interband_ε2": {"0.5 eV": 41, "0.75 eV": 31, "1 eV": 30, "1.25 eV": 25, "1.5 eV": 27, "2 eV": 34, "3 eV": 19, "5 eV": 9.7}, "colour_CIELAB": {"L*": 82, "a*": -1, "b*": 2, "C*": 2}, "sunlight_absorbed_by_an_opaque_piece_percent": 42, "daylight_through_a_10_nm_film_percent": 13, "width_of_hyperbolic_range_eV": 0.0, "absorption_of_a_small_sphere_in_water_um2_per_um3": {"400 to 700 nm": 10, "700 to 1350 nm": 3.6}, "mean_interband_ε2_from_800_to_2500_nm": 30}, "structure": {"cell": {"a": 3.997, "c": 16.051}, "sites": [["Hf", "1a", 0, 0, 0], ["Hf", "2g", 0, 0, 0.254], ["Pt", "1c", 0.5, 0.5, 0], ["Pt", "1d", 0.5, 0.5, 0.5], ["Pt", "2h", 0.5, 0.5, 0.2479], ["Pt", "4i", 0, 0.5, 0.1241], ["Pt", "4i", 0, 0.5, 0.3714], ["Au", "1b", 0, 0, 0.5]], "relaxed_in": "r²SCAN", "starting_structure": "a guess, made by putting other elements into another crystal's structure, and relaxing or resizing it with learned potentials"}, "ground_state": {"method": "r²SCAN", "program": "dft", "energy_above_hull_meV_per_atom": 6, "magnetic_order": "none"}, "notes_on_the_results": {"notes": ["The free electrons' plasma energy is 3.77 eV (4.2 across c and 2.7 along c). The plasmon is given for light polarised across c, where the crystal conducts best. That polarisation's ε₁ first rises through zero at 0.87 eV, but with an ε₂ of 27 that is too damped to count as a plasmon. That polarisation has no plasmon up to 24 eV.", "Up to 8 eV, the mean ε₂ of the transitions between bands has a local peak of 35 at 1.9 eV. For light polarised across c, the ε₂ of the transitions between bands is already over 1 at 0.3 eV, the lowest energy that is looked at, so no onset is given.", "At 633 nm, depending on the polarisation, it reflects 58% across c and 62% along c, a contrast of 4 points.", "The absorption of a small sphere of it in water has no strong, clear peak between 0.5 and 5 eV, but rises to 53 μm² per μm³ by 5 eV. The sphere's plasmon needs ε₁ near −3.5 and a small ε₂.", "From 0.42 eV to 0.86 eV, ε₁ is negative for one polarisation and positive for another, and that is the widest of several such stretches. But to count as hyperbolic it has to be larger in size than ε₂ in both, and no such range is 0.05 eV wide. Within that stretch it comes nearest at 0.68 eV, where ε is −18 + 36i across c and 20 + 41i along c."]}, "run_times": {"this_property": ["r²SCAN single point with independent-particle optics (16 atoms, 256 k-points, 128-point k-mesh for the optics, 310 bands, k·p interpolation between the k-points): 4.2 min on 4 vCPUs (Intel Xeon)."]}}